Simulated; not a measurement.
{"formula": "HfCrZn4", "space_group": "F-43m", "property": "Bader charges", "method": {"name": "r²SCAN, with Bader's analysis of the density", "program": "our DFT code", "known_error": "In our tests on over 100 crystals, our DFT code's and VASP's mean charges of an element differed by 0.01 e in the median, and by about 0.3 e at most, in perchlorates, where our DFT code's match a calculation with all the electrons."}, "notes": ["A Bader charge is not an oxidation state: in a salt it's usually smaller, and in an alloy it also counts how the atoms share the space.", "Our own script averages the atoms' charges, and gives any maximum of the density on a bond between two like atoms of a non-metal or metalloid to those atoms.", "Electrons between the atoms, as in an electride, count as an atom's unless the density has a maximum there.", "The values leave out spin–orbit coupling.", "The remaining notes are on the crystal's structure and ground state.", "r²SCAN puts the magnetic metals Cr, Fe and Co too low in energy beside many of their compounds, so one that has been made can seem unstable, most of all where that element is among its competing phases.", "r²SCAN can give a metal moments that are too large, or that the real one lacks, and can choose the wrong order."], "structure": {"cell": {"a": 7.096}, "sites": [["Hf", "4a", 0, 0, 0], ["Cr", "4c", 0.25, 0.25, 0.25], ["Zn", "16e", 0.6246, 0.6246, 0.6246]], "relaxed_in": "r²SCAN", "starting_structure": "a calculated one from the Alexandria database"}, "values": {"mean_charges_e": {"Hf": 1.33, "Cr": 0.36, "Zn": -0.42}, "mean_basin_volumes_Å3": {"Hf": 15.6, "Cr": 14.8, "Zn": 14.8}}, "ground_state": {"method": "r²SCAN", "program": "our DFT code", "energy_above_hull_meV_per_atom": 70, "magnetic_order": "ferromagnetic"}, "run_times": {"this_property": ["Our DFT code, r²SCAN single point with Bader charges (6 atoms, 1,024 k-points, spin-polarised): 38 s on 4 vCPUs (AMD EPYC)."]}}